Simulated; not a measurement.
{"formula": "Zr3SnO8", "space_group": "P-43m", "property": "piezoelectric response", "method": {"name": "r²SCAN, from the Berry phases and stresses of strained cells, the Born charges and the vibrations at Γ, at 0 K", "program": "dft", "known_error": "In our tests of r²SCAN on three crystals like wurtzite, d₃₃ was 2 to 20% from the measured one, and a soft crystal's coefficients, or those whose electrons' and atoms' parts largely cancel, can be much further off."}, "notes": ["The coefficients are the independent ones of one domain, in Voigt's notation, with x along a and y in the plane of a and b. e is for a held strain, and d for a free crystal.", "The values leave out spin–orbit coupling.", "The remaining notes are on the crystal's structure and ground state.", "The gap in r²SCAN is typically 20 to 30% too narrow, by our tests."], "structure": {"cell": {"a": 5.128}, "sites": [["Zr", "3c", 0, 0.5, 0.5], ["Sn", "1a", 0, 0, 0], ["O", "4e", 0.2219, 0.2219, 0.2219], ["O", "4e", 0.711, 0.711, 0.711]], "relaxed_in": "r²SCAN", "starting_structure": "a calculated one from the Alexandria database"}, "values": {"largest_longitudinal_e_C_per_m2": 2.26, "largest_longitudinal_d_pC_per_N": 38.9, "largest_shear_d_pC_per_N": 67.3, "size_of_hydrostatic_d_pC_per_N": 0.0, "largest_longitudinal_g_mV_m_per_N": 87.5, "largest_thickness_coupling_k2_percent": 5.8, "largest_shear_thickness_coupling_k2_percent": 29.6, "largest_clamped_film_e31f_C_per_m2": 3.63, "largest_harvesting_figure_GPa": 38.1, "e_C_per_m2": {"e14": 1.95}, "d_pC_per_N": {"d14": 67.3}, "elastic_constants_GPa": {"C11": 367, "C12": 159, "C44": 29.0}}, "ground_state": {"method": "r²SCAN", "program": "dft", "energy_above_hull_meV_per_atom": 48, "magnetic_order": "none"}, "notes_on_the_results": {"notes": ["The longitudinal e is largest in size along [111], at +2.26 C/m². Of that, +0.20 comes from the electrons with the atoms held, and +2.06 from the atoms' shifts, to which the vibration at 116 cm⁻¹ (53% O and 43% Sn, by kinetic energy) gives +2.83.", "A plate's most nearly longitudinal thickness vibration has a coupling k² of up to 5.8%, with the plate's normal along [111]. Along it, the static permittivity with the cell held is 35.3, and the stiffness against stretching is 267 GPa. A shear thickness vibration's k² is up to 29.6%, with the normal along [110]. Its motion is along (x, y, z) = (0.00, 0.00, 1.00), with an e of 1.95 C/m² in size and a stiffness at zero field of 29.0 GPa. The static permittivity along that normal is 35.3.", "In a film that its substrate holds in the plane, the transverse coefficient e₃₁,f, which is the charge on its faces for a stretch in the plane, is up to 3.63 C/m² in size, with the film's normal along (x, y, z) = (0.39, 0.39, 0.84). With that normal, e₃₁,f is −3.63 C/m² for a stretch along (x, y, z) = (0.71, −0.71, 0.00), against −1.41 for one across that. Of the −3.63, −0.31 comes from the electrons with the atoms held, and −3.32 from the atoms' shifts, to which the vibration at 116 cm⁻¹ (53% O and 43% Sn, by kinetic energy) gives −4.56. The harvesting figure e₃₁,f²/ε is up to 38.1 GPa, with the normal along (x, y, z) = (0.39, 0.39, 0.83), where the film's relative permittivity is 39.1.", "In size, the largest longitudinal d is 38.9 pC/N, along [111]. The largest voltage coefficient g of a plate with electrodes on its faces, which is d over the free crystal's permittivity, both along its normal, is 87.5 mV m/N, along [111]. The largest shear coefficient of any cut is 67.3 pC/N in size, with the field along [001], and the shear in the plane normal to the field. The crystal isn't polar, so an equal pressure on all sides gives no polarisation."]}, "run_times": {"this_property": ["r²SCAN DFPT Γ-point phonons, permittivity and Born charges with their ground state (12 atoms, 5×5×5 k-mesh, further k-points of its own for the field's response): 49 s on 4 vCPUs (Intel Xeon 6975P-C).", "r²SCAN single point with Berry-phase polarisation, 3 runs (12 atoms, 5×5×5 k-mesh): 16 to 27 s each on 4 vCPUs (AMD EPYC), summing to 65 s.", "Together these used 7.6 vCPU-minutes."]}}